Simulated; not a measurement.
{"formula": "Sn4Se3S", "space_group": "P2/c", "property": "Bader charges", "method": {"name": "r²SCAN+rVV10, with Bader's analysis of the density", "program": "our DFT code", "known_error": "In our tests on over 100 crystals, our DFT code's and VASP's mean charges of an element differed by 0.01 e in the median, and by about 0.3 e at most, in perchlorates, where our DFT code's match a calculation with all the electrons."}, "notes": ["A Bader charge is not an oxidation state: in a salt it's usually smaller, and in an alloy it also counts how the atoms share the space.", "Our own script averages the atoms' charges, and gives any maximum of the density on a bond between two like atoms of a non-metal or metalloid to those atoms.", "Electrons between the atoms, as in an electride, count as an atom's unless the density has a maximum there.", "The values leave out spin–orbit coupling.", "The remaining notes are on the crystal's structure and ground state.", "The ground state's two gaps alone don't show whether spin–orbit coupling has inverted the bands."], "caution": "The crystal's structure or ground state is in some doubt; see the notes after the results.", "structure": {"cell": {"a": 7.249, "b": 8.463, "c": 7.277, "beta": 109.71}, "sites": [["Sn", "4g", 0.2572, 0.1353, 0.0081], ["Sn", "4g", 0.2532, 0.3723, 0.4949], ["Se", "2e", 0, 0.1365, 0.25], ["Se", "2e", 0, 0.625, 0.25], ["Se", "2f", 0.5, 0.8743, 0.25], ["S", "2f", 0.5, 0.3597, 0.25]], "relaxed_in": "r²SCAN+rVV10", "starting_structure": "a calculated one from the Alexandria database"}, "values": {"mean_charges_e": {"Sn": 0.95, "Se": -0.91, "S": -1.04}, "mean_basin_volumes_Å3": {"Sn": 23.3, "Se": 29.9, "S": 27.0}}, "ground_state": {"method": "r²SCAN+rVV10", "program": "our DFT code", "energy_above_hull_meV_per_atom": 58, "magnetic_order": "none"}, "notes_on_the_results": {"notes": ["The remaining notes are on the crystal's structure and ground state.", "Started from a learned potential's guess instead, DFT relaxes the crystal into another form, with space group P2/c and 26.54 Å³ per atom, which is 4 meV per atom lower.", "Another structure of this formula, one from OQMD in space group Pm, lies 54 meV per atom below the crystal.", "The ground state's bands, in r²SCAN+rVV10, touch or overlap only slightly, and that functional can close a real gap."]}, "run_times": {"this_property": ["Our DFT code, r²SCAN+rVV10 single point with Bader charges (16 atoms, 5×5×5 k-mesh): 22 s on 16 vCPUs (AMD EPYC)."]}}